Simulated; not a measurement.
{"formula": "SrCaS2", "space_group": "P4/nmm", "property": "electric field gradients and quadrupole couplings", "method": {"name": "r²SCAN+rVV10", "program": "dft", "known_error": "In our tests on 74 crystals, 83 quadrupole couplings of various elements lay typically 10% from the measured ones, and within 25% four times in five, though small ones can be far off."}, "notes": ["The gradients are for atoms at rest. Vzz is the tensor's principal value of largest size. A coupling is the size of eQVzz/h, for the isotope's tabulated quadrupole moment Q (Stone, IAEA, INDC(NDS)-0833, 2021). A site's number counts its element's sites in the structure's order.", "The remaining notes are on the crystal's structure and ground state.", "The gap in r²SCAN+rVV10 is typically 20 to 30% too narrow, by our tests."], "caution": "The crystal's structure or ground state is in some doubt; see the notes after the results.", "structure": {"origin_choice": 2, "cell": {"a": 4.149, "c": 11.676}, "sites": [["Sr", "2c", 0.25, 0.25, 0.1288], ["Ca", "2c", 0.25, 0.25, 0.6211], ["S", "2c", 0.25, 0.25, 0.3813], ["S", "2c", 0.25, 0.25, 0.8683]], "relaxed_in": "r²SCAN+rVV10", "starting_structure": "a calculated one from the Open Quantum Materials Database"}, "values": {"sites": {"Sr": {"Vzz_1e21_V_per_m2": 1.88, "asymmetry": 0.0, "isotope": "87Sr", "quadrupole_coupling_size_MHz": 13.9, "highest_NQR_line_MHz": 2.31}, "Ca": {"Vzz_1e21_V_per_m2": -1.17, "asymmetry": 0.0, "isotope": "43Ca", "quadrupole_coupling_size_MHz": 1.16, "highest_NQR_line_MHz": 0.248}, "S1": {"Vzz_1e21_V_per_m2": -1.67, "asymmetry": 0.0, "Vzz_axis": "along c (along its bonds to Ca and Sr)", "isotope": "33S", "quadrupole_coupling_size_MHz": 2.81, "highest_NQR_line_MHz": 1.4}, "S2": {"Vzz_1e21_V_per_m2": 1.54, "asymmetry": 0.0, "Vzz_axis": "along c (along its bonds to Ca and Sr)", "isotope": "33S", "quadrupole_coupling_size_MHz": 2.58, "highest_NQR_line_MHz": 1.29}}}, "ground_state": {"method": "r²SCAN+rVV10", "program": "dft", "energy_above_hull_meV_per_atom": 23, "magnetic_order": "none"}, "notes_on_the_results": {"notes": ["By Löwdin's projections, S1's p orbital along the axis of Vzz holds 1.66 electrons, and the two across it 1.65 each on average; S2's p orbital along the axis of Vzz holds 1.61 electrons, and the two across it 1.62 each on average. These counts move charge from anions to cations, so they compare only between sites with like neighbours, and to about 0.03 electron. In our tests an imbalance of under 0.2 electron followed the gradient poorly.", "The remaining notes are on the crystal's structure and ground state.", "Another structure of this formula, one from Alexandria in space group R-3m, lies 10 meV per atom below the crystal."]}, "run_times": {"this_property": ["r²SCAN+rVV10 single point with electric field gradients (8 atoms, 196 k-points): 10 s on 4 vCPUs (AMD EPYC).", "r²SCAN+rVV10 single point (8 atoms, 196 k-points): 11 s on 4 vCPUs (AMD EPYC).", "Together these used 84 vCPU-seconds."]}}